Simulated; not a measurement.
{"formula": "La2AgCuO2Se2", "space_group": "P-4m2", "property": "lattice thermal conductivity", "of": {"temperature_K": 300}, "method": {"name": "harmonic phonons by finite displacements in r²SCAN", "program": "Our DFT code for the forces and phonopy 4.13 for the interpolation, with our own scripts for the force constants and sums", "known_error": "In our tests of r²SCAN, 11 of 136 crystals with a measured structure had an imaginary mode, and in 7 crystals whose lowest mode was at 20i to 73i cm⁻¹, VASP's lay within 9 cm⁻¹ of it."}, "notes": ["The remaining notes are on the crystal's structure and ground state.", "r²SCAN binds monovalent Cu in oxides too weakly against divalent Cu and the metal, by about 0.1 eV for each Cu atom in our test against measurement. So it makes Cu₂O unstable against CuO and Cu, though the real one is stable.", "r²SCAN puts Cu's and Ag's filled d levels too high, so such a compound's gap is typically 0.6 to 1.1 eV too narrow, and can close."], "structure": {"cell": {"a": 4.096, "c": 9.142}, "sites": [["Ag", "1a", 0, 0, 0], ["La", "2g", 0, 0.5, 0.3664], ["Cu", "1b", 0.5, 0.5, 0], ["O", "1c", 0.5, 0.5, 0.5], ["O", "1d", 0, 0, 0.5], ["Se", "2g", 0, 0.5, 0.8163]], "relaxed_in": "r²SCAN", "starting_structure": "a calculated one from the Open Quantum Materials Database"}, "values": {"conductivity_W_per_m_K": null}, "ground_state": {"method": "r²SCAN", "program": "our DFT code", "energy_above_hull_meV_per_atom": 29, "magnetic_order": "none"}, "notes_on_the_results": {"notes": ["No conductivity was calculated, since the Boltzmann equation needs every phonon to be real.", "There are imaginary modes at 2 of the 7 wavevectors that were calculated. The lowest calculated mode is 27i cm⁻¹ at Z. It has 35% of its kinetic energy on Ag, 23% on Se, 22% on La and 17% on Cu, and moves the atoms mostly perpendicular to c. So the crystal would distort at 0 K, unless zero-point motion prevents it. Heat can make such a structure stable, which harmonic phonons can't show."]}, "run_times": {"this_property": ["Our DFT code, r²SCAN single point, 15 runs (8 atoms, 144 k-points): 13 to 31 s each on 4 vCPUs (AMD EPYC), summing to 6.3 min.", "Our DFT code, r²SCAN single point, 39 runs: from 15 s (16 atoms, 72 k-points) to 45 s (32 atoms, 36 k-points) on 16 vCPUs (AMD EPYC), summing to 16 min.", "Our DFT code, r²SCAN DFPT permittivity and Born charges with their ground state (8 atoms, 100 k-points, further k-points of its own for the field's response): 58 s on 4 vCPUs (AMD EPYC).", "phonopy, phonon spectrum and thermal properties from given force constants (8 atoms): 2 s on 4 vCPUs (AMD EPYC).", "phonopy, phonon density of states from given force constants (8 atoms): 2 s on 4 vCPUs (AMD EPYC).", "Together these used 4.8 vCPU-hours."]}}